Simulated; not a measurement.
{"material": "amorphous Hf₀.₇Ta₀.₃O₁.₈₄N₀.₂ on GaN", "family": "amorphous insulators on GaN and silicon carbide", "design": {"channel": "GaN", "host": "Hf", "guest": "Ta", "share": 0.3, "nitrogen": 0.1}, "what": "one cell of amorphous Hf₀.₇Ta₀.₃O₁.₈₄N₀.₂", "formula": "Hf23Ta10N6O62", "method": "Quenched from the melt with the learned potential PET-MAD, which also gave the vibrations, and relaxed with its cell in r²SCAN (our DFT code). The gap with vibrations is from one snapshot, so its difference from the gap at rest is noisy. A gap is at Γ. It passes over one filled level for every 20 anions, and up to as many empty ones that are spread over fewer than ten atoms. The optical permittivity is from r²SCAN in VASP.", "check_against_measurements": {"summary": "Barriers for holes were compared with 18 photoemission values from three groups, mostly of simple oxides on GaN. A change of insulator within one group's values was 0.63 eV off, against 1.03 eV for predicting no change, but among the metal oxides alone it was hardly better than predicting no change. Barriers for electrons failed the same check (1.6 eV off, no better than no change), and oxynitrides, the interface's own dipole and the other properties are unchecked.", "properties": {"barrier for holes": {"bar": "missed, with an error in a change of 0.63 eV, where 0.5 was allowed and predicting no change gives 1.03", "least_change_taken_as_resolved": "0.65 eV"}}, "failed": {"barrier for electrons": "an error in a change of 1.63 eV, against a bar of 0.50 and 1.60 for predicting no change"}}, "known_limit": "Against 12 measured cases on GaN and SiC, ten of this method's conduction edges were within about 0.8 eV, as often high as low. MgO's was about 3 eV too low, and that of an oxide of Al and Ti 1.5 eV too high. So a change in the barrier for electrons between insulators was no better than predicting none.", "caveats": ["By our own rule, a cell is partly crystallised if its cations' strongest Bragg peak is over half a perfect crystal's. Glassy ones have 0.15 to 0.4 of it, and some lie between.", "The hybrid's gaps of these glasses can miss those of real films by about 2 eV either way. Silica's is 9.9 eV against a measured 8.9 (Afanas'ev and Stesmans, 2000), and MgO's barriers on GaN are 2.3 eV for holes and 0.1 for electrons, against a measured 1.2 and 2.8 (Supardan and colleagues, 2019)."], "quench_ps": 14.1, "partly_crystallised": false, "density_g_cm3": 8.584, "optical_permittivity_zz": 4.414, "gap_ev": {"r2scan": 3.913, "hse06": 4.663, "dielectric_dependent_pbe0": 5.223, "dielectric_dependent_pbe0_with_vibrations": 4.881}, "cations": {"Hf": {"anions_around": 6.435, "median_bond_angstrom": 2.133}, "Ta": {"anions_around": 5.6, "median_bond_angstrom": 1.984}}, "largest_force_left_ev_angstrom": 0.051, "structure_from_learned_potential": {"lattice_angstrom": [[11.055, 0.0, 0.0], [0.0, 11.055, 0.0], [0.0, 0.0, 11.055]], "sites_fractional": [["O", 0.8541, 0.0643, 0.002], ["Hf", 0.5536, 0.5339, 0.7248], ["Hf", 0.6454, 0.9986, 0.9241], ["O", 0.3988, 0.4028, 0.412], ["Hf", 0.4616, 0.8086, 0.3198], ["O", 0.206, 0.1699, 0.2403], ["O", 0.7162, 0.5878, 0.8129], ["Hf", 0.4512, 0.7668, 0.6015], ["O", 0.1588, 0.3735, 0.342], ["O", 0.7108, 0.823, 0.9397], ["Hf", 0.2567, 0.042, 0.3819], ["O", 0.3398, 0.6537, 0.0256], ["O", 0.7231, 0.9438, 0.7008], ["O", 0.3676, 0.1456, 0.9364], ["O", 0.6331, 0.1433, 0.555], ["Hf", 0.2898, 0.9937, 0.871], ["O", 0.9753, 0.529, 0.502], ["O", 0.9239, 0.7153, 0.8721], ["Hf", 0.4875, 0.2694, 0.8522], ["O", 0.4408, 0.2045, 0.204], ["N", 0.928, 0.4944, 0.9958], ["Hf", 0.7594, 0.2197, 0.4194], ["N", 0.1441, 0.8064, 0.8083], ["O", 0.6355, 0.3735, 0.795], ["N", 0.6185, 0.0978, 0.0812], ["O", 0.8925, 0.7186, 0.641], ["O", 0.9498, 0.0538, 0.2603], ["O", 0.7805, 0.2425, 0.2264], ["O", 0.2922, 0.7257, 0.2631], ["O", 0.6205, 0.1381, 0.8132], ["Ta", 0.9824, 0.1294, 0.9063], ["Ta", 0.9429, 0.3853, 0.5871], ["Ta", 0.1945, 0.8605, 0.6574], ["O", 0.8215, 0.6343, 0.1407], ["O", 0.3628, 0.1616, 0.4548], ["O", 0.7357, 0.5992, 0.4414], ["O", 0.4795, 0.9523, 0.9272], ["Ta", 0.951, 0.6711, 0.0327], ["O", 0.565, 0.46, 0.5618], ["Hf", 0.5607, 0.5204, 0.3804], ["O", 0.2886, 0.922, 0.0433], ["O", 0.4454, 0.6642, 0.4445], ["O", 0.8516, 0.2555, 0.8272], ["O", 0.0631, 0.9237, 0.5501], ["Ta", 0.9578, 0.8738, 0.2752], ["Hf", 0.6594, 0.7405, 0.1151], ["N", 0.9389, 0.0636, 0.7509], ["O", 0.7998, 0.8738, 0.1834], ["Hf", 0.7072, 0.9609, 0.5062], ["Hf", 0.761, 0.7613, 0.7686], ["O", 0.0675, 0.2769, 0.9331], ["Hf", 0.4798, 0.2768, 0.5243], ["Ta", 0.4361, 0.5102, 0.0296], ["O", 0.13, 0.9065, 0.3124], ["Hf", 0.0646, 0.6488, 0.742], ["O", 0.0537, 0.268, 0.6287], ["O", 0.6067, 0.3098, 0.3766], ["Ta", 0.0423, 0.0848, 0.6128], ["O", 0.1203, 0.0404, 0.9307], ["O", 0.2743, 0.4167, 0.0921], ["N", 0.163, 0.6978, 0.5866], ["O", 0.705, 0.4595, 0.2438], ["O", 0.4311, 0.4654, 0.8634], ["Ta", 0.8402, 0.429, 0.1454], ["Hf", 0.7995, 0.4259, 0.8601], ["O", 0.3629, 0.8904, 0.7139], ["O", 0.5792, 0.6025, 0.029], ["Hf", 0.7799, 0.0611, 0.1728], ["O", 0.99, 0.3412, 0.172], ["Hf", 0.4392, 0.0371, 0.1058], ["Hf", 0.7687, 0.1505, 0.7007], ["O", 0.0998, 0.1337, 0.4424], ["Hf", 0.1741, 0.7475, 0.4071], ["Hf", 0.6, 0.2959, 0.1727], ["Hf", 0.3241, 0.3369, 0.2597], ["O", 0.1478, 0.5265, 0.8404], ["O", 0.742, 0.3557, 0.0316], ["O", 0.9267, 0.3044, 0.4131], ["O", 0.4188, 0.279, 0.6903], ["Hf", 0.1186, 0.4368, 0.9879], ["O", 0.1908, 0.0502, 0.6986], ["O", 0.5348, 0.8681, 0.151], ["Ta", 0.0614, 0.2455, 0.3071], ["O", 0.0235, 0.818, 0.1141], ["N", 0.0008, 0.7126, 0.3458], ["O", 0.3044, 0.8736, 0.4746], ["O", 0.3802, 0.9737, 0.2689], ["Hf", 0.2243, 0.7646, 0.0996], ["O", 0.406, 0.628, 0.6936], ["O", 0.109, 0.6151, 0.0748], ["O", 0.5539, 0.8776, 0.4658], ["O", 0.6164, 0.722, 0.6634], ["O", 0.4745, 0.4536, 0.2091], ["O", 0.834, 0.8512, 0.4259], ["O", 0.93, 0.4789, 0.7316], ["Ta", 0.878, 0.6747, 0.472], ["O", 0.5853, 0.6796, 0.269], ["O", 0.7062, 0.0562, 0.3471], ["O", 0.7874, 0.314, 0.5948], ["O", 0.5136, 0.3415, 0.021], ["O", 0.8576, 0.0916, 0.5358]]}, "structure_after_r2scan": {"lattice_angstrom": [[11.126, -0.094, -0.122], [-0.094, 10.838, 0.013], [-0.122, 0.013, 11.218]], "sites_fractional": [["O", 0.8514, 0.0624, 0.0031], ["Hf", 0.5524, 0.5337, 0.7216], ["Hf", 0.6399, 0.0006, 0.9306], ["O", 0.4042, 0.4007, 0.4076], ["Hf", 0.4625, 0.8051, 0.3194], ["O", 0.2046, 0.1704, 0.2451], ["O", 0.7163, 0.589, 0.8135], ["Hf", 0.453, 0.7694, 0.5991], ["O", 0.1642, 0.3802, 0.3388], ["O", 0.7099, 0.8253, 0.9399], ["Hf", 0.2564, 0.0406, 0.3821], ["O", 0.3379, 0.656, 0.0324], ["O", 0.7252, 0.9434, 0.6902], ["O", 0.365, 0.145, 0.9289], ["O", 0.6352, 0.1433, 0.5504], ["Hf", 0.2869, 0.9867, 0.872], ["O", 0.9779, 0.5312, 0.5078], ["O", 0.926, 0.7217, 0.8714], ["Hf", 0.4866, 0.268, 0.8485], ["O", 0.4388, 0.2031, 0.2024], ["N", 0.9274, 0.4941, 0.9958], ["Hf", 0.7619, 0.2246, 0.4189], ["N", 0.1501, 0.8076, 0.8044], ["O", 0.6348, 0.3721, 0.7942], ["N", 0.6177, 0.1004, 0.0847], ["O", 0.8892, 0.7204, 0.6444], ["O", 0.953, 0.0581, 0.2614], ["O", 0.7814, 0.2488, 0.2269], ["O", 0.2903, 0.7187, 0.2691], ["O", 0.618, 0.1327, 0.811], ["Ta", 0.9804, 0.1233, 0.906], ["Ta", 0.9448, 0.3856, 0.5911], ["Ta", 0.1977, 0.8601, 0.6543], ["O", 0.8214, 0.6361, 0.1355], ["O", 0.3692, 0.1558, 0.4554], ["O", 0.7389, 0.597, 0.4429], ["O", 0.4755, 0.9482, 0.933], ["Ta", 0.9487, 0.6735, 0.03], ["O", 0.5694, 0.4606, 0.5608], ["Hf", 0.5651, 0.519, 0.3786], ["O", 0.2849, 0.9218, 0.045], ["O", 0.4509, 0.6624, 0.4434], ["O", 0.8469, 0.2512, 0.8288], ["O", 0.0626, 0.9231, 0.5489], ["Ta", 0.9588, 0.8727, 0.2743], ["Hf", 0.6596, 0.7416, 0.1184], ["N", 0.939, 0.0609, 0.7488], ["O", 0.7991, 0.8762, 0.1855], ["Hf", 0.71, 0.9603, 0.5008], ["Hf", 0.7617, 0.7654, 0.7706], ["O", 0.0641, 0.2742, 0.9351], ["Hf", 0.4856, 0.2764, 0.5238], ["Ta", 0.4332, 0.5099, 0.0265], ["O", 0.131, 0.9019, 0.3144], ["Hf", 0.0626, 0.6494, 0.7434], ["O", 0.0576, 0.2702, 0.6316], ["O", 0.61, 0.3139, 0.3758], ["Ta", 0.0416, 0.0852, 0.613], ["O", 0.1172, 0.0341, 0.9291], ["O", 0.2739, 0.4151, 0.089], ["N", 0.1551, 0.6962, 0.5876], ["O", 0.7039, 0.4629, 0.2372], ["O", 0.4317, 0.4692, 0.8618], ["Ta", 0.8385, 0.4284, 0.1436], ["Hf", 0.7988, 0.4249, 0.86], ["O", 0.3656, 0.8913, 0.7127], ["O", 0.5757, 0.6059, 0.03], ["Hf", 0.7833, 0.0668, 0.1726], ["O", 0.9892, 0.3436, 0.1767], ["Hf", 0.4368, 0.0332, 0.1089], ["Hf", 0.7669, 0.1461, 0.6995], ["O", 0.1057, 0.1368, 0.4461], ["Hf", 0.1722, 0.7388, 0.4093], ["Hf", 0.5973, 0.297, 0.1691], ["Hf", 0.3246, 0.3379, 0.257], ["O", 0.1454, 0.5262, 0.8442], ["O", 0.7401, 0.355, 0.0287], ["O", 0.9312, 0.3066, 0.4159], ["O", 0.4242, 0.2845, 0.6859], ["Hf", 0.1158, 0.4373, 0.9893], ["O", 0.1888, 0.0507, 0.7004], ["O", 0.5343, 0.8688, 0.1546], ["Ta", 0.0628, 0.2486, 0.3115], ["O", 0.022, 0.8198, 0.1178], ["N", 0.9976, 0.7102, 0.3476], ["O", 0.3014, 0.8698, 0.4789], ["O", 0.3754, 0.9688, 0.2689], ["Hf", 0.2236, 0.7626, 0.1083], ["O", 0.4041, 0.6243, 0.6818], ["O", 0.1065, 0.6171, 0.0746], ["O", 0.5529, 0.8801, 0.4629], ["O", 0.6142, 0.7226, 0.6667], ["O", 0.4737, 0.4546, 0.2052], ["O", 0.8356, 0.8511, 0.4246], ["O", 0.9284, 0.4794, 0.7339], ["Ta", 0.8794, 0.6771, 0.4769], ["O", 0.5892, 0.6805, 0.2704], ["O", 0.7113, 0.0588, 0.3448], ["O", 0.7894, 0.3141, 0.5944], ["O", 0.5111, 0.3401, 0.0179], ["O", 0.859, 0.0928, 0.5358]]}, "run_times": ["r²SCAN and HSE06 on the channel's crystal in our DFT code (4 atoms): 11 s on 16 vCPUs (Intel Xeon).", "melt, quench and vibrations of the glass with PET-MAD, 6 runs (101 atoms): 1,751 to 3,455 s each on 4 vCPUs (AMD EPYC).", "r²SCAN relaxation of the glass in our DFT code, 6 runs (101 atoms): 184 to 347 s each on 16 vCPUs (Intel Xeon).", "levels of the glass in our DFT code, once with HSE06 and twice with dielectric-dependent PBE0, 6 runs (101 atoms): 477 to 1,176 s each on 16 vCPUs (Intel Xeon).", "melt and quench of the insulator on the channel with PET-MAD, 10 runs (280 atoms): 1,127 to 1,305 s each on 16 vCPUs (AMD EPYC).", "r²SCAN relaxation of the stack in our DFT code, 10 runs (370 atoms): 447 to 1,596 s each on 16 vCPUs (Intel Xeon)."]}